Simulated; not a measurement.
{"formula": "Ba2Bi2O2Te3", "space_group": "C2/m", "property": "lattice thermal conductivity", "of": {"temperature_K": 300}, "method": {"name": "the phonons' Boltzmann equation with three-phonon, four-phonon and isotope scattering, and wave-like tunnelling between branches, on forces from r²SCAN+rVV10", "program": "The DFT code, phono3py 4.13 and FourPhonon 1.3, with our own scripts for the force constants", "known_error": "In our test of r²SCAN near 300 K on 44 crystals that are bonded in three dimensions, it lay typically 13% above single crystals' measured values and 50% above polycrystals', and one in ten was off by a factor of 2."}, "notes": ["The crystal is taken as perfectly ordered, and any mixing of its elements on one kind of site, as in a solid solution, would usually lower the conductivity, and greatly if their masses differ widely.", "The conductivity is a mean over directions, for the perfect lattice as it is at 0 K, whether or not that survives to this temperature.", "The force constants were fitted to the forces in 158 randomly displaced supercells, with Born charges found by perturbation theory with r²SCAN.", "The strongest bonds set the cubic forces' share, which says little of a loosely held atom.", "The carriers' medians are weighted by the heat that each mode carries, and that of the free path needn't be the product of the other two. These medians follow whichever modes still carry the heat, so more scattering can raise them.", "The carriers' speed along a direction is only its part that way, and the figures that name no direction are of the mean.", "Branches are counted from the lowest at each wavevector.", "The phonons' mesh has 1,050 wavevectors, and a listed mode's share of the heat is that of all its equivalent wavevectors together. The modes nearest Γ also stand for the longer waves that the mesh misses, so their shares, and those of the lowest frequencies, depend on the mesh.", "Tunnelling between branches is in the conductivity, and is left out of the shares of the heat and of the medians.", "An element's sites are numbered in the order in which the structure lists them.", "Wavevectors q are in the reciprocal axes of the conventional cell.", "The vibrations are calculated without spin–orbit coupling, which can shift them with such heavy atoms.", "The remaining notes are on the crystal's structure and ground state.", "Without spin–orbit coupling, the gap in r²SCAN+rVV10 of a compound of Pb, Bi or Po can be far wider than the real one, as it is in PbTe and Bi₂Te₃.", "With spin–orbit coupling a gap in r²SCAN+rVV10 is usually too narrow, so it needn't be nearer the real one than the gap without."], "structure": {"cell": {"a": 14.518, "b": 4.378, "c": 9.961, "beta": 121.57}, "sites": [["Ba", "4i", 0.1124, 0, 0.4072], ["Bi", "4i", 0.3136, 0, 0.8603], ["O", "4i", 0.3126, 0, 0.648], ["Te", "2a", 0, 0, 0], ["Te", "4i", 0.3637, 0, 0.2655]], "relaxed_in": "r²SCAN+rVV10", "starting_structure": "a calculated one, made by putting other elements into a structure from the Materials Project or the Crystallography Open Database and relaxing it with the learned potential PET-OMat"}, "values": {"conductivity_W_per_m_K": 1.6, "conductivity_by_axis_W_per_m_K": {"a": 0.92, "b": 2.5, "c": 1.1}, "principal_conductivities_W_per_m_K": [0.84, 1.5, 2.5], "isotopically_pure_conductivity_W_per_m_K": 1.6, "conductivity_in_100_nm_grains_W_per_m_K": 1.3, "conductivity_by_axis_within_one_100_nm_grain_W_per_m_K": {"a": 0.69, "b": 2.1, "c": 0.85}, "frequency_below_which_heat_is_carried_in_100_nm_grains_cm-1": {"50%": 47, "90%": 282}, "percent_of_heat_by_the_lowest_three_branches_in_100_nm_grains": 50, "lattice_thermal_diffusivity_mm2_per_s": 1.2, "isochoric_heat_capacity_MJ_per_m3_K": 1.3, "heat_carriers": {"median_free_path_nm": 11, "median_speed_km_per_s": 1.4, "median_lifetime_ps": 9.2, "percent_of_heat_capacity_that_carries_half_the_heat": 2.9}, "heat_carriers_along_the_best_direction": {"median_speed_km_per_s": 1.2, "median_lifetime_ps": 6.7, "percent_of_heat_capacity_that_carries_half_the_heat": 3.4}, "heat_carriers_along_the_worst_direction": {"median_speed_km_per_s": 0.99, "median_lifetime_ps": 16, "percent_of_heat_capacity_that_carries_half_the_heat": 0.56}, "frequency_below_which_heat_is_carried_cm-1": {"50%": 38, "90%": 266}, "percent_of_heat_by_frequency_cm-1": {"0 to 50": 61, "50 to 100": 24, "100 to 150": 5, "150 to 200": 0, "200 to 250": 0, "250 to 300": 5, "300 to 350": 2, "over 350": 4}, "percent_of_heat_by_branch": {"1": 21, "2": 18, "3": 20, "4": 3, "5": 3, "6": 2, "7 to 27": 33}, "modes_that_carry_the_most_heat": [{"branch": 3, "at": "q = (0, 1/15, 0)", "equivalent_wavevectors": 2, "frequency_cm-1": 16, "speed_km_per_s": 3.1, "lifetime_ps": 58, "percent_of_heat": 2.0}, {"branch": 3, "at": "q = (1/5, 0, 0)", "equivalent_wavevectors": 2, "frequency_cm-1": 17, "speed_km_per_s": 3.2, "lifetime_ps": 42, "percent_of_heat": 1.5}, {"branch": 1, "at": "q = (1/5, 1/15, −1/7)", "equivalent_wavevectors": 4, "frequency_cm-1": 11, "speed_km_per_s": 1.7, "lifetime_ps": 85, "percent_of_heat": 1.5}, {"branch": 1, "at": "q = (1/5, 0, 0)", "equivalent_wavevectors": 2, "frequency_cm-1": 9, "speed_km_per_s": 1.6, "lifetime_ps": 140, "percent_of_heat": 1.4}, {"branch": 2, "at": "q = (1/5, 1/15, 0)", "equivalent_wavevectors": 4, "frequency_cm-1": 13, "speed_km_per_s": 1.8, "lifetime_ps": 68, "percent_of_heat": 1.3}, {"branch": 3, "at": "q = (1/5, 1/15, −1/7)", "equivalent_wavevectors": 4, "frequency_cm-1": 21, "speed_km_per_s": 2.8, "lifetime_ps": 26, "percent_of_heat": 1.2}, {"branch": 1, "at": "q = (1/5, 1/15, 0)", "equivalent_wavevectors": 4, "frequency_cm-1": 11, "speed_km_per_s": 1.4, "lifetime_ps": 90, "percent_of_heat": 1.1}, {"branch": 3, "at": "q = (0, 1/15, 1/7)", "equivalent_wavevectors": 4, "frequency_cm-1": 23, "speed_km_per_s": 3.0, "lifetime_ps": 20, "percent_of_heat": 1.1}], "heat_capacity_weighted_anharmonic_linewidth_percent_of_frequency": 1.7, "cubic_forces_at_classical_thermal_displacements_percent_of_harmonic": 20, "four_phonon_percent_of_heat_carrying_phonons_scattering": 14, "tunnelling_percent_of_conductivity": 7}, "ground_state": {"method": "r²SCAN+rVV10", "program": "dft", "energy_above_hull_meV_per_atom": 0, "magnetic_order": "none"}, "notes_on_the_results": {"notes": ["The direction of the lowest principal value lies 20° from a.", "The conductivity would be 28% higher without four-phonon scattering, and 1% lower in the relaxation-time approximation. The rise without four-phonon scattering is more than those collisions' share suggests, partly since it rests on modes with little other scattering, which are sampled coarsely.", "Our own correction for the longest sound waves, which phono3py's mesh samples poorly, gives 8% of the conductivity.", "The grains' walls are taken to scatter every phonon. The conductivity in grains includes 0.11 W/(m K) of tunnelling, which was calculated again with the walls' scattering added to the modes' widths. The values by axis within one grain include tunnelling.", "Tunnelling isn't calculated again for the mean values without four-phonon scattering and with one isotope of each element, but is held at 0.11 W/(m K).", "By the fitted force constants, the lowest optical mode at Γ is 52 cm⁻¹, with 66% of its kinetic energy on Te (35% on Te2 and 30% on Te1) and 31% on Ba; and the lowest mode of the waves that double the cell, at q = (1, 0, 1/2), is 27 cm⁻¹, moving the atoms mostly along b, with 45% of its kinetic energy on Bi, 27% on Te (16% on Te2 and 11% on Te1) and 25% on Ba. Under 40 cm⁻¹ the fit can be off by tens of cm⁻¹, and can hide a weak instability. A mode can be low because its atoms are heavy, so these shares needn't show which atom is held most loosely.", "A separate calculation of its harmonic spectrum, by frozen waves, found no imaginary mode at its own wavevectors."]}, "run_times": {"this_property": ["Drawing of randomly displaced supercells: 1 s on 4 vCPUs (AMD EPYC).", "r²SCAN+rVV10 single point, 134 runs: from 8 s (27 atoms, 12 k-points) to 34 s (45 atoms, 18 k-points) on 16 vCPUs (AMD EPYC), summing to 31 min.", "r²SCAN+rVV10 single point, 28 runs (27 atoms): from 21 s to 29 s (both of those: 2×2×2 k-mesh) on 4 vCPUs (AMD EPYC), summing to 11 min.", "r²SCAN DFPT permittivity and Born charges with their ground state (9 atoms, 60 k-points, 270-point k-mesh for the density and further k-points of its own for the field's response): 73 s on 16 vCPUs (AMD EPYC).", "phono3py and FourPhonon, phonon Boltzmann transport with three-phonon scattering and randomly sampled four-phonon processes, after a fit of force constants to given forces (9 atoms, 1,050 three-phonon q-points): 4.5 min on 16 vCPUs (AMD EPYC).", "Together these used 11 vCPU-hours."]}}